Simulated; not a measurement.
{"formula": "V2O3F3", "space_group": "P1", "property": "refractive index and optical absorption", "method": {"name": "r²SCAN+U by independent particles, moved to HSE06's gap, without excitons, local fields, phonons or spin–orbit coupling", "program": "dft", "known_error": "We have no test on magnets, and in our tests on 54 other crystals with direct gaps over 1.2 eV, it missed the refractive index measured below the gap by 3% on average."}, "notes": ["In a magnet one shift for all transitions is crude, and those within an ion's own shell, which colour many such crystals, are missing.", "The onsets share the error of HSE06's gap. In our tests on seven magnetic oxides of Ti or V, HSE06's gap was 0.9 to 2.2 eV wider than the measured one.", "The remaining notes are on the crystal's structure and ground state.", "Another structure of this formula is level with the crystal within the error of learned potentials' estimate, and it wasn't calculated. The estimate rests on a structure that a learned potential relaxed, and DFT didn't.", "r²SCAN+U can choose the wrong magnetic order, or give one to a crystal that really has none.", "A U can give moments to a compound with one d electron that really has none, as it does the metal SrVO₃, and VO₂, whose ions really pair."], "values": {"refractive_index_at_long_wavelengths": 2.07, "electronic_permittivity": 4.31, "refractive_index_at_589_nm": 2.22, "refractive_index_at_589_nm_by_polarisation": {"at 3° from b": 2.16, "at 30° from a": 2.22, "at 17° from c": 2.27}, "birefringence_at_long_wavelengths": 0.095, "birefringence_at_589_nm": 0.107, "abbe_number": 7.3, "onset_of_direct_absorption_at_1_per_μm_eV": 2.84, "onset_above_band_gap_eV": 0.02, "onset_of_direct_absorption_at_10_per_μm_eV": 3.03, "direct_absorption_at_589_nm_per_μm": 0, "efficiency_of_an_ideal_solar_cell_0.5_μm_thick_by_direct_absorption_percent": 6.4}, "structure": {"cell": {"a": 5.119, "b": 5.248, "c": 12.581, "alpha": 88.72, "beta": 90, "gamma": 61.38}, "sites": [["V", "1a", 0, 0, 0], ["V", "1a", 0.04, 0.9098, 0.4892], ["V", "1a", 0.3174, 0.3083, 0.6552], ["V", "1a", 0.3402, 0.3004, 0.1614], ["V", "1a", 0.641, 0.678, 0.8205], ["V", "1a", 0.7172, 0.5924, 0.3279], ["O", "1a", 0.0875, 0.439, 0.2547], ["O", "1a", 0.1673, 0.0968, 0.0905], ["O", "1a", 0.2781, 0.6387, 0.5655], ["O", "1a", 0.4175, 0.7632, 0.9202], ["O", "1a", 0.465, 0.9462, 0.7325], ["O", "1a", 0.657, 0.1439, 0.0402], ["O", "1a", 0.7862, 0.3059, 0.3977], ["O", "1a", 0.8512, 0.7709, 0.4291], ["O", "1a", 0.9949, 0.4732, 0.7076], ["F", "1a", 0.1211, 0.6199, 0.0575], ["F", "1a", 0.234, 0.1551, 0.5317], ["F", "1a", 0.3019, 0.8379, 0.3706], ["F", "1a", 0.5303, 0.4121, 0.7612], ["F", "1a", 0.5577, 0.5035, 0.201], ["F", "1a", 0.6203, 0.9645, 0.2356], ["F", "1a", 0.7651, 0.1098, 0.5915], ["F", "1a", 0.8975, 0.8073, 0.8717], ["F", "1a", 0.9504, 0.2814, 0.8982]], "relaxed_in": "r²SCAN+U (U = 1 eV on V)", "starting_structure": "a calculated one from the Alexandria database"}, "ground_state": {"method": "r²SCAN+U", "program": "dft", "energy_above_hull_meV_per_atom": 8, "magnetic_order": "antiferromagnetic"}, "notes_on_the_results": {"notes": ["Every transition is moved up by 1.34 eV, which makes the least direct gap 2.83 eV, as in HSE06. That is also its band gap, to within 0.02 eV.", "The transition across r²SCAN+U's least direct gap is weak: its Kane energy 2|p|²/m is 0.02 eV, as a mean over polarisations. The first transition at that point whose mean Kane energy is 1 eV or more lies 2.90 eV higher.", "Some polarisation reaches 1 per μm at 2.83 eV, and at 2.97 eV all of them do, a spread of 0.14 eV. The first polarisation lies at 48° from b and the last at 46° from c, 77° apart.", "Up to 10 eV, the mean ε₂, smoothed by 0.1 eV, has peaks of 4.9 at 3.2 eV and 6.0 at 6.0 eV.", "Sunlight (AM1.5G) offers 2.9 mA/cm² above the band gap of 2.82 eV, of which a film 500 nm thick on a mirror, with no reflection at its front, absorbs 2.8. With only the radiative loss of a perfect absorber with that gap, a film's efficiency would be 6.4%."]}, "run_times": {"this_property": ["HSE06 single point with band energies (48 atoms, 12 k-points, bands at 7 k-points, spin-polarised): 65 s on 32 vCPUs (AMD EPYC).", "r²SCAN+U single point with independent-particle optics (48 atoms, 96 k-points, 387 bands, k·p interpolation between the k-points, spin-polarised): 8.7 min on 16 vCPUs (Intel Xeon).", "r²SCAN+U single point with independent-particle optics (48 atoms, 96 k-points, 1 k-point for the optics, 120 empty bands, spin-polarised): 14 min on 16 vCPUs (Intel Xeon).", "Together these used 6.8 vCPU-hours."]}}